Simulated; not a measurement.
{"material": "Cu(001) on TiO₂(110) (brookite structure)", "family": "metal films on oxides and halides", "design": {"metal": "Cu(001)", "substrate": "brookite-TiO2(110)"}, "interface": "Cu(001) on TiO₂(110) (brookite structure)", "metal_structure": "fcc", "model": "A clean film on a clean face, at 0 K. It is strained to a common cell with at least six of its atoms to a layer, and never to a smaller one or a multiple of that, even where the two lattices match, so it usually meets the face at many different sites. The work of adhesion is the work to part them, or twice the metal's surface energy if that is less. The contact angle follows from it by the Young–Dupré equation.", "method": "r²SCAN+rVV10 with PAW at 450 eV, in the DFT code. The learned potential PET-MAD searched for the face's reconstruction and the film's placing, and DFT relaxed the lowest that it found, with the ceramic's lower half held and the film's outer layers rigid. There is no dipole correction. Each material's crystal and surface energy, and an insulator's band edges, were calculated once beforehand, and aren't among this design's timed runs.", "check_against_measurements": {"summary": "The work of adhesion was compared with published wetting, mostly read at second hand (Harding 1970, Ogino 1973, Li 1992, Gladkikh 2015, and others). Nearly all is of liquid drops, whose works were divided by 0.78, the median ratio of the liquids' measured tensions to the calculated surface energies. On 46 pairs, changes were 0.73 J/m² off, against 0.84 for predicting none, but changes of substrate alone were no better than predicting none, and Fe, Co and Ni on silica came out about 1 J/m² too low. So the least change is supported only for a change of metal. A single contact angle, fitted to all pairs, does better, at 0.60. Pairs that reacted in the laboratory were left out, though some are allowed here, such as Ti on MgO. The angle was not scored, and the height and the barrier are unchecked. Three pairs that were found later, on Y₂O₃ and BaTiO₃, were missed by 0.4 to 0.6 J/m², and leave those figures nearly as they are. Only 16 of the listed crystals were compared, so the rest are unchecked, as are films of Sb, Bi and compounds.", "properties": {"work of adhesion": {"bar": "missed, with an error in a change of 0.73 J/m² where at most 0.45 was allowed, and 73% of signs right where 80% were needed", "least_change_taken_as_resolved": "0.8 J/m²"}}, "failed": {"a work of adhesion's change between two substrates": "an error in a change of 0.68 J/m², against a bar of 0.45 and 0.60 for predicting no change"}}, "known_limit": "The work to part is the strained film's, while the metal's surface energy is the unstrained one. The contact angle, the cap on the work of adhesion and any interface energy therefore mix the two, and may be biased where the strain changes the film's area by over 5%, as it does in this cell. The size of that bias wasn't calculated.", "warnings": ["A barrier below about 1 eV may be no barrier at all, since r²SCAN's Fermi level stops near its own conduction edge, which lies up to 0.8 eV below HSE06's.", "There is no Hubbard U, and no spin unless the metal is a magnet, so electrons that pass to the oxide's cations are poorly described."], "work_of_adhesion_J_per_m2": 0.91, "work_to_part_J_per_m2": 0.91, "work_to_part_before_sides_relax_J_per_m2": 1.22, "work_to_part_by_PET_MAD_J_per_m2": 0.69, "given_back_as_sides_relax_J_per_m2": {"film": 0.09, "ceramic": 0.22}, "contact_angle_degrees": 123, "metal_surface_energy_J_per_m2": 2.02, "ceramic_surface_energy_mean_of_both_faces_J_per_m2": 1.28, "first_layer_above_highest_ceramic_atom_angstrom": 1.67, "first_layer_to_nearest_ceramic_atom": {"Cu–Ti": {"least_angstrom": 2.62, "mean_angstrom": 3.09, "film_atoms": 10, "film_atoms_near_the_least": 2, "near_means_within_angstrom": 0.35}, "Cu–O": {"least_angstrom": 1.95, "mean_angstrom": 2.34, "film_atoms": 10, "film_atoms_near_the_least": 7, "near_means_within_angstrom": 0.35}}, "in_the_top_angstrom_of_a_cell_of_the_bare_face": "7 O and 2 Ti", "area_angstrom2": 57.2, "film_principal_strains": [-0.0332, -0.0673], "angle_as_laid_between_film_shortest_in_plane_bond_and_face_shortest_repeat_degrees": 25.8, "k_mesh": [5, 3, 1], "electron_barrier_with_HSE06_edges_eV": 0.38, "ceramic_HSE06_gap_on_its_mesh_eV": 3.87, "barrier_range_over_the_middle_atoms_eV": 1.41, "barrier_definition": "The bulk's HSE06 conduction edge, lined up on the electrostatic potential at the slab's middle atoms, less the slab's r²SCAN+rVV10 Fermi level. The range is the span of those atoms' line-ups. That span is between single sites of a thin, relaxed slab, and isn't the mean's error. In 173 test designs the innermost atoms alone moved the mean by at most about 0.25 eV.", "bulk_HSE06_and_r2SCAN_edges_seconds_on_16_CPUs": 169, "crystals": ["TiO₂ is indexed in Pbca, with a = 5.121 Å, b = 9.170 Å, c = 5.443 Å, as DFT relaxed it. It started from the Crystallography Open Database's entry 9009087, which PET-MAD relaxed first."], "structure_relaxed_by_PET_MAD": {"cell_angstrom": [[0.0, 5.443, 0.0], [-10.503, 0.0, 0.0], [0.0, 0.0, 26.31]], "elements": ["Ti", "O", "O", "O", "Ti", "O", "O", "Ti", "O", "O", "O", "Ti", "Ti", "O", "O", "O", "Ti", "O", "O", "Ti", "O", "O", "O", "Ti", "Ti", "O", "O", "O", "Ti", "O", "O", "Ti", "O", "O", "O", "Ti", "Ti", "O", "O", "O", "Ti", "O", "O", "Ti", "O", "O", "O", "Ti", "Cu", "Cu", "Cu", "Cu", "Cu", "Cu", "Cu", "Cu", "Cu", "Cu", "Cu", "Cu", "Cu", "Cu", "Cu", "Cu", "Cu", "Cu", "Cu", "Cu", "Cu", "Cu", "Cu", "Cu", "Cu", "Cu", "Cu", "Cu", "Cu", "Cu", "Cu", "Cu", "Cu", "Cu", "Cu", "Cu", "Cu", "Cu", "Cu", "Cu"], "positions_angstrom": [[-10.172, 2.935, 6.616], [-6.05, 1.974, 5.5], [-0.985, 3.722, 5.784], [-8.752, 4.314, 5.97], [-4.798, 0.796, 6.253], [-8.629, 1.864, 6.11], [-3.241, 5.202, 6.058], [-7.122, 3.183, 6.277], [-3.63, 2.246, 6.528], [-0.433, 0.994, 6.458], [-6.075, 4.71, 6.454], [-1.69, 5.083, 6.922], [-9.16, 0.308, 7.065], [-5.045, 0.899, 8.089], [-10.273, 4.433, 7.96], [-7.306, 3.223, 8.161], [-3.476, 2.324, 8.275], [-7.833, 0.509, 8.415], [-1.94, 3.429, 8.383], [-6.151, 4.905, 8.569], [-2.271, 0.665, 8.569], [-9.879, 2.006, 8.496], [-4.76, 3.627, 8.73], [-0.387, 3.238, 9.452], [-8.133, 2.206, 9.537], [-3.756, 1.826, 10.301], [-9.123, 3.458, 10.581], [-6.272, 4.746, 10.458], [-2.381, 0.527, 10.404], [-6.548, 1.996, 10.597], [-0.698, 4.907, 10.591], [-5.012, 3.129, 10.73], [-1.148, 2.166, 10.849], [-8.704, 0.989, 11.048], [-3.502, 4.546, 10.932], [-9.854, 5.105, 11.849], [-6.849, 0.377, 11.958], [-2.436, 0.698, 12.519], [-8.063, 4.515, 12.681], [-4.956, 3.258, 12.528], [-1.382, 2.181, 12.742], [-5.326, 0.36, 12.953], [-10.397, 3.616, 12.975], [-3.783, 4.703, 12.817], [-10.201, 1.121, 13.032], [-7.451, 1.811, 13.193], [-2.487, 3.434, 13.514], [-8.877, 2.531, 12.395], [-12.313, 7.948, 15.336], [-11.827, 5.554, 15.298], [-10.196, 9.067, 15.086], [-14.316, 6.748, 15.27], [-13.862, 9.824, 15.381], [-18.024, 7.554, 15.129], [-16.326, 5.612, 15.038], [-15.899, 8.628, 15.054], [-20.214, 6.54, 15.136], [-18.512, 10.059, 14.959], [-12.023, 9.401, 17.187], [-10.966, 7.199, 17.143], [-9.919, 5.006, 17.073], [-14.172, 8.284, 17.179], [-13.102, 6.121, 17.219], [-17.3, 9.362, 16.987], [-16.269, 7.195, 17.035], [-15.244, 5.037, 17.174], [-19.381, 8.271, 17.044], [-18.341, 6.07, 17.031], [-12.573, 7.746, 19.03], [-11.523, 5.568, 19.03], [-10.472, 8.834, 19.03], [-14.674, 6.657, 19.03], [-13.623, 9.923, 19.03], [-17.824, 7.746, 19.03], [-16.774, 5.568, 19.03], [-15.724, 8.834, 19.03], [-19.925, 6.657, 19.03], [-18.875, 9.923, 19.03], [-12.048, 9.379, 20.81], [-10.998, 7.201, 20.81], [-9.947, 5.024, 20.81], [-14.148, 8.29, 20.81], [-13.098, 6.113, 20.81], [-17.299, 9.379, 20.81], [-16.249, 7.201, 20.81], [-15.199, 5.024, 20.81], [-19.4, 8.29, 20.81], [-18.35, 6.113, 20.81]]}, "structure_relaxed_by_DFT": {"cell_angstrom": [[0.0, 5.443, 0.0], [-10.503, 0.0, 0.0], [0.0, 0.0, 26.31]], "elements": ["Ti", "O", "O", "O", "Ti", "O", "O", "Ti", "O", "O", "O", "Ti", "Ti", "O", "O", "O", "Ti", "O", "O", "Ti", "O", "O", "O", "Ti", "Ti", "O", "O", "O", "Ti", "O", "O", "Ti", "O", "O", "O", "Ti", "Ti", "O", "O", "O", "Ti", "O", "O", "Ti", "O", "O", "O", "Ti", "Cu", "Cu", "Cu", "Cu", "Cu", "Cu", "Cu", "Cu", "Cu", "Cu", "Cu", "Cu", "Cu", "Cu", "Cu", "Cu", "Cu", "Cu", "Cu", "Cu", "Cu", "Cu", "Cu", "Cu", "Cu", "Cu", "Cu", "Cu", "Cu", "Cu", "Cu", "Cu", "Cu", "Cu", "Cu", "Cu", "Cu", "Cu", "Cu", "Cu"], "positions_angstrom": [[-10.172, 2.935, 6.616], [-6.05, 1.974, 5.5], [-0.985, 3.722, 5.784], [-8.752, 4.314, 5.97], [-4.798, 0.796, 6.253], [-8.629, 1.864, 6.11], [-3.241, 5.202, 6.058], [-7.122, 3.183, 6.277], [-3.63, 2.246, 6.528], [-0.433, 0.994, 6.458], [-6.075, 4.71, 6.454], [-1.69, 5.083, 6.922], [-9.16, 0.308, 7.065], [-5.045, 0.899, 8.089], [-10.273, 4.433, 7.96], [-7.306, 3.223, 8.161], [-3.476, 2.324, 8.275], [-7.833, 0.509, 8.415], [-1.94, 3.429, 8.383], [-6.151, 4.905, 8.569], [-2.271, 0.665, 8.569], [-9.879, 2.006, 8.496], [-4.76, 3.627, 8.73], [-0.387, 3.238, 9.452], [-8.133, 2.206, 9.537], [-3.736, 1.843, 10.291], [-9.13, 3.482, 10.57], [-6.275, 4.767, 10.441], [-2.38, 0.521, 10.418], [-6.535, 2.01, 10.573], [-0.717, 4.908, 10.582], [-5.016, 3.129, 10.725], [-1.123, 2.165, 10.837], [-8.711, 1.002, 11.026], [-3.518, 4.556, 10.91], [-9.845, 5.104, 11.832], [-6.867, 0.394, 11.95], [-2.462, 0.718, 12.501], [-8.078, 4.539, 12.691], [-4.959, 3.249, 12.517], [-1.405, 2.205, 12.739], [-5.356, 0.341, 12.973], [-10.432, 3.624, 12.967], [-3.806, 4.715, 12.789], [-10.198, 1.115, 13.025], [-7.444, 1.851, 13.145], [-2.516, 3.455, 13.474], [-8.905, 2.532, 12.368], [-12.343, 7.898, 15.33], [-11.767, 5.568, 15.287], [-10.244, 9.043, 15.04], [-14.366, 6.728, 15.249], [-13.803, 9.843, 15.338], [-17.976, 7.572, 15.07], [-16.384, 5.614, 15.013], [-15.862, 8.67, 15.087], [-20.173, 6.586, 15.104], [-18.56, 10.032, 14.958], [-12.011, 9.396, 17.142], [-10.96, 7.192, 17.12], [-9.907, 5.006, 17.02], [-14.164, 8.293, 17.132], [-13.104, 6.118, 17.178], [-17.309, 9.366, 16.985], [-16.262, 7.198, 17.016], [-15.24, 5.031, 17.113], [-19.382, 8.271, 16.979], [-18.334, 6.085, 16.982], [-12.569, 7.743, 18.994], [-11.519, 5.566, 18.994], [-10.468, 8.832, 18.994], [-14.67, 6.655, 18.994], [-13.619, 9.921, 18.994], [-17.82, 7.743, 18.994], [-16.77, 5.566, 18.994], [-15.72, 8.832, 18.994], [-19.921, 6.655, 18.994], [-18.871, 9.921, 18.994], [-12.044, 9.376, 20.774], [-10.994, 7.199, 20.774], [-9.943, 5.022, 20.774], [-14.144, 8.288, 20.774], [-13.094, 6.11, 20.774], [-17.295, 9.376, 20.774], [-16.245, 7.199, 20.774], [-15.195, 5.022, 20.774], [-19.396, 8.288, 20.774], [-18.346, 6.11, 20.774]]}, "run_times": ["search of a film's placings with PET-MAD (88 atoms): 97 s on 16 vCPUs (AMD EPYC).", "r²SCAN+rVV10 relaxation of a slab, 5 runs (40 to 88 atoms): 54 to 166 s each on 16 vCPUs (AMD EPYC, Intel Xeon).", "r²SCAN+rVV10 levels of a slab (88 atoms): 87 s on 16 vCPUs (Intel Xeon)."]}